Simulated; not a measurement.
{"formula": "Rh3PtB", "space_group": "C2/m", "property": "electric field gradients and quadrupole couplings", "method": {"name": "r²SCAN", "program": "dft", "known_error": "These runs use the DFT code's usual PAW data, as the ground state did."}, "notes": ["The gradients are for atoms at rest. Vzz is the tensor's principal value of largest size. A coupling is the size of eQVzz/h, for the isotope's tabulated quadrupole moment Q (Stone, IAEA, INDC(NDS)-0833, 2021). A site's number counts its element's sites in the structure's order.", "Spin–orbit coupling is left out, which can move the gradients at and beside Pt. In our tests it moved some heavy elements' by next to nothing, and Bi's in Bi₂Se₃ by over half.", "We haven't compared a gradient at Pt with measurement, so the known error doesn't cover it.", "The gradients are those of the magnetic state, whose order, uneven filling of the orbitals or slight distortion can give a site a gradient or an asymmetry that the structure's symmetry forbids. Where it makes a site's atoms differ, the largest is given. An NQR line leaves out the hyperfine field of that order, which would split it.", "The remaining notes are on the crystal's structure and ground state.", "The magnetic orders were compared without spin–orbit coupling, which is strong on Rh, and can change which is lowest.", "r²SCAN can give a metal moments that are too large, or that the real one lacks, and can choose the wrong order."], "caution": "Some of these results are doubtful; see the notes after them.", "values": {"sites": {"Rh1": {"Vzz_1e21_V_per_m2": 0.7, "asymmetry": 0.4}, "Rh2": {"Vzz_1e21_V_per_m2": 1.16, "asymmetry": 0.18}, "Rh3": {"Vzz_1e21_V_per_m2": 0.44, "asymmetry": 0.6}, "Pt": {"Vzz_1e21_V_per_m2": -3.26, "asymmetry": 0.11, "Vzz_axis": "at 68° to its shortest bond (to Rh)"}, "B": {"Vzz_1e21_V_per_m2": -0.04, "asymmetry": 0.38, "isotope": "11B", "quadrupole_coupling_size_MHz": 0.044, "highest_NQR_line_MHz": 0.022}}}, "structure": {"cell": {"a": 9.31, "b": 2.873, "c": 9.892, "beta": 101.01}, "sites": [["Rh", "4i", 0.1182, 0, 0.1729], ["Rh", "4i", 0.1187, 0, 0.7007], ["Rh", "4i", 0.3799, 0, 0.5658], ["Pt", "4i", 0.3735, 0, 0.0601], ["B", "4i", 0.2507, 0, 0.3638]], "relaxed_in": "r²SCAN", "starting_structure": "a calculated one from the Alexandria database"}, "ground_state": {"method": "r²SCAN", "program": "dft", "energy_above_hull_meV_per_atom": 79, "magnetic_order": "ferromagnetic"}, "notes_on_the_results": {"notes": ["By Löwdin's projections in the DFT code, Pt's d orbitals hold 8.91 electrons, and dxy + dx²−y² − (dxz + dyz)/2 − dz² is −0.02, with z along the axis of Vzz. These counts move charge from anions to cations, so they compare only between sites with like neighbours, and to about 0.03 electron. A positive imbalance makes Vzz more positive, but uneven p orbitals, which aren't counted, often outweigh it.", "The gradient at Pt is what is left of large parts that cancel.", "At Rh1, Rh2, Rh3 and B, a coarser mesh of k-points may change the gradient by up to a quarter, or by 0.04 × 10²¹ V/m² where it is small."]}, "run_times": {"this_property": ["r²SCAN single point with electric field gradients (10 atoms, 3,240 k-points, spin-polarised): 4.3 min on 16 vCPUs (Intel Xeon).", "r²SCAN single point with electric field gradients on a coarser k-mesh as a check (10 atoms, 1,568 k-points, spin-polarised): 3.7 min on 16 vCPUs (Intel Xeon).", "r²SCAN single point (10 atoms, 768 k-points, spin-polarised): 91 s on 16 vCPUs (Intel Xeon).", "Together these used 2.5 vCPU-hours."]}}